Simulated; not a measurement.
{"formula": "Ca3Ga2", "space_group": "Immm", "property": "Bader charges", "method": {"name": "r²SCAN, with Bader's analysis of the density", "program": "our DFT code", "known_error": "In our tests on over 100 crystals, our DFT code's and VASP's mean charges of an element differed by 0.01 e in the median, and by about 0.3 e at most, in perchlorates, where our DFT code's match a calculation with all the electrons."}, "notes": ["A Bader charge is not an oxidation state: in a salt it's usually smaller, and in an alloy it also counts how the atoms share the space.", "Our own script averages the atoms' charges, and gives any maximum of the density on a bond between two like atoms of a non-metal or metalloid to those atoms.", "Electrons between the atoms, as in an electride, count as an atom's unless the density has a maximum there."], "caution": "The crystal's structure or ground state is in some doubt; see the notes after the results.", "values": {"mean_charges_e": {"Ca": 1.26, "Ga": -1.89}, "mean_basin_volumes_Å3": {"Ca": 16.8, "Ga": 42.5}}, "structure": {"cell": {"a": 4.951, "b": 6.795, "c": 8.055}, "sites": [["Ca", "2a", 0, 0, 0], ["Ca", "4j", 0.5, 0, 0.2919], ["Ga", "4h", 0, 0.1847, 0.5]], "relaxed_in": "r²SCAN", "starting_structure": "a calculated one from the Alexandria database"}, "ground_state": {"method": "r²SCAN", "program": "our DFT code", "energy_above_hull_meV_per_atom": 21, "magnetic_order": "none"}, "notes_on_the_results": {"notes": ["The remaining notes are on the crystal's structure and ground state.", "Another structure of this formula, one built by analogy with a form of Eu₃Ga₂, in space group C2/c, lies 12 meV per atom below the crystal."]}, "run_times": {"this_property": ["Our DFT code, r²SCAN single point with Bader charges (5 atoms, 600 k-points): 12 s on 4 vCPUs (AMD EPYC)."]}}